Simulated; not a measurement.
{"title": "A matched pair for the selective deposition of Mo: MoO₂Cl₂, with hexyne as the inhibitor, on Co(0001) and on HfO₂", "precursor": "MoO₂Cl₂ [dichlorodioxomolybdenum]", "inhibitor": "hexyne [3-hexyne]", "co-reactant": "H₂ [hydrogen]", "series": ["Selective deposition: MoO₂Cl₂ [dichlorodioxomolybdenum], after hexyne [3-hexyne], on two surfaces. The first is each member in turn, and the second is amorphous HfO₂ with 6.7 OH per nm²", "Selective deposition: MoO₂Cl₂ [dichlorodioxomolybdenum], after each inhibitor, on two surfaces. The first is bare Co(0001), and the second is amorphous HfO₂ with 6.7 OH per nm²"], "method": "Plane-wave PAW DFT, on periodic slabs. Learned potentials quenched any glass and proposed the poses and paths, and r²SCAN+rVV10 refined the lowest, so it gives the structures, bond lengths and charges. The other functionals' energies are single points on those structures, with hybrids only where the slab has a gap. A lower pose or path may exist, and only a few sorts of first reaction were searched. On a layer those were up to three sorts at what is left of the surface, and one attack on the inhibitor.", "known_errors": "Such calculations failed our test of whether they predict a measured selectivity. A kinetic rule, which we fixed beforehand, turned their energies into a call of growth on one surface, on the other, or with no selectivity. It was right for 22 of 50 published cases (44%), where always saying “no selectivity” is right for 25. Of the 25 selective cases it got 6 and had 3 backwards, and it called 9 of the other 25 selective. Where all the functionals agreed it was right for 19 of 38. On 24 further cases it got 11, as does that same guess. This tests the slabs, the energies and that rule together, and says nothing of any one energy's accuracy. The simpler comparisons of rates that are given here weren't tested themselves, and neither they nor the methods' agreement should be read as a forecast of whether or where a film grows. Each surface is one small, ideal patch, which is taken to stay as it is. A rate is that of the most reactive site that was found, however scarce, so a face with few such sites can seem as reactive as one with many. Steps, grain boundaries, dirt, later reactions, the precursor's decomposition in the gas and the growth of nuclei are left out, so a ratio of first steps' rates isn't a film's selectivity. This method's transition states missed our check against measurements: r²SCAN+rVV10 put 18 of 19, mostly of small molecules on silicon and metals, lower against the gas than experiments do, and was off by 0.38 eV on average (76% of their mean size, or 3.7 decades in a rate at 250 °C), and rev-vdW-DF2 by 0.30 eV (59%). A second check judged r²SCAN+rVV10's mean errors by pass marks that we fixed beforehand. Its measurements are mostly of small molecules, and its desorptions mostly of weakly bound ones, near 200 K. The 55 free-energy barriers to desorption from metals were 22% off, mostly too high, which passes, but is no better than guessing one value for all (rev-vdW-DF2 was 30% off, mostly too low, and misses). Without Au and Ag r²SCAN+rVV10's error is 32%, which would miss. The 31 on bare oxides and graphite were 18% off, which passes (rev-vdW-DF2 was 29% off, and misses). The 20 prefactors of desorption were 1.5 decades off, mostly too high, which only just passes, but is no better than guessing one value for all. The 16 free-energy barriers to a first reaction on metals were 26% off, mostly too low, which misses (rev-vdW-DF2 was 26% off, mostly too low, and misses). The 14 free-energy barriers to a layer's decomposition on metals were 51% off, mostly too high, which misses, and is no better than guessing one value for all (rev-vdW-DF2 was 50% off, and misses). The worst was four times too high, in a perfect layer that left its fragments no free site, and 3 more layers gave no value. The 10 chances that a precursor reacts at a collision were 4.2 decades off, too high in 8, which misses, and is no better than guessing one value for all (rev-vdW-DF2 was 4.0 decades off, too high in 8, and misses). About half of those references are our estimates from the dose that saturates a face, whereas the calculation is for its best site. The 12 chances that H₂ or CH₄ reacts at a collision with a metal were 1.6 decades off, too high in 12, which passes (rev-vdW-DF2 was 1.0 decades off, too high in 10, and passes). The 43 full layers' densities were 27% off, which misses. On metals the outcome was right for 42 of 43 molecules that react on heating, and 18 of 27 that leave whole, which misses. Another 5 of its slowest cases hadn't ended. No rate was checked for a precursor of Mo, Ru or Hf, on a native oxide, or for any precursor on a layer.", "definitions": "Energies are electronic ones, in eV, with no zero-point term. A binding energy, a top and a reaction energy count from the surface and the molecule apart, and are negative where they lie lower. A reaction's top is its highest saddle, or what stands in for one, and its products may lie higher still. Its barrier is that top above the whole molecule's bound state, as it's given. No barrier was searched between that state and the gas or a path's start, so the desorption barrier is taken as the binding's size. A reaction's values are those of the site where its path was followed, and its product may lie lower at another. A table of the fastest reaction's rates takes each method's own fastest at each temperature. But on a layer each reaction's way in from the gas was followed too, and gives the top where it's the harder step. A layer's loss counts from the intact layer, with any co-reactant apart. It's that of one of the better-held molecules, so a weaker one may go sooner, and the last ones later. A method that has no value for it is given r²SCAN+rVV10's in the fates. Those and the uptakes are a freshly dosed layer's, before any co-reactant. A star marks what is bound to the surface, and ·H a molecule or ligand that has taken up a hydrogen.", "rates": {"about": "Rates are by transition-state theory, from each named method's energies on r²SCAN+rVV10's structures, with a value for each temperature. The spread is the range of the methods' logarithms. rev-vdW-DF2 and optB88-vdW are close kin, so their agreement shows little. Gases are ideal, with their translation, rigid rotation, symmetry number and spin. Calculated vibrations are r²SCAN+rVV10's harmonic ones, of the whole molecule and of the surface's light atoms that it engages. A small imaginary one counts as real, and any under 50 cm⁻¹ is raised to that. Vibrations from the clean face are r²SCAN+rVV10's harmonic ones for the same sort of state without the inhibitor, so they leave out any entropy that crowding takes. Estimated vibrations come from a rule of ours, which turns a gas's rigid motions into soft vibrations and is fitted to calculated ones, so their prefactors are only typical ones. On 919 calculated states, most of them outside that fit, it misses the free energy's thermal part by 12% on average (about 13-fold in a rate at 280 °C), and by far more with bulky ligands, so it's shifted to match a like calculated state where there is one. Every site is taken to cover 0.2 nm², to match the calculated one, to ignore its neighbours and to trap each molecule that strikes it while it's empty. Desorption follows from that by detailed balance. “At once” marks a constant over kT/h, about 10¹³ s⁻¹, where this theory fails and no spread is given. A reaction's rate is how fast an unreacted site is converted for good, if that were its only reaction. A product can fall back until its by-product leaves, or until a further step uses it up, which is assumed to take a second. Only the time that a site spends unreacted is counted, so a rate can exceed that step's. A reaction with no barrier, whose product lies below the bound molecule, is taken straight from the gas, with no wait as that molecule, so its rate is an upper limit. A layer's group that leaves as a molecule counts as lost only once it's in the gas. An H atom that splits off an arriving molecule on a metal is assumed not to return. The rate includes the wait for a molecule, so it can't exceed the collisions, and methods that all reach that limit may still differ on the barrier. Tunnelling, other conformers and a weakly bound molecule's free gliding are left out, so the spread isn't the whole error. These are single steps on an ideal face, and not rates of growth.", "celsius": [250, 400, 550], "pressures_Pa": {"precursor": 10, "inhibitor": 100, "co-reactant": 100}}, "surfaces": {"Co(0001)": {"is": "bare Co(0001)", "work_function_eV": {"r²SCAN+rVV10": 5.11}}, "HfO₂": {"is": "amorphous HfO₂ with 6.7 OH per nm²", "note": "This is one patch of 1.2 nm² of one glass, whose sites differ from each other and from other patches'.", "slab's_band_edges_from_the_vacuum_eV": {"r²SCAN+rVV10": {"highest_filled": -5.69, "lowest_empty": -1.4}, "HSE06-D3(BJ)": {"highest_filled": -6.39, "lowest_empty": -1.07}}}}, "precursor_on_the_clean_surfaces": {"Co(0001)": {"cell": "0.84 nm², 64 atoms before the gas, 3×3 k-points and 540 eV", "whole_molecule": {"held_by": "4 bonds between its Mo and the face's Co, 4 bonds between its O and the face's Co and 2 bonds between its Cl and the face's Co", "shortest_distances_Å": {"its Mo to the face's Co": 2.36, "its O to the face's Co": 1.97, "its Cl to the face's Co": 2.37}, "its_most_stretched_bond": "Mo–Cl, by 18%", "bader_charge_of_the_bound_molecule_e": -1.24, "binding_energy_eV": {"r²SCAN+rVV10": -2.76, "rev-vdW-DF2": -2.22, "optB88-vdW": -2.23, "spread": "0.54 eV (20%)"}, "vibrations": "calculated", "desorption": {"log10_prefactor_per_second_at_400_C": 17.3, "log10_rate_constant_per_second": {"r²SCAN+rVV10": [-8.1, -2.4, 1.2], "rev-vdW-DF2": [-2.9, 1.6, 4.5], "optB88-vdW": [-3.0, 1.6, 4.4], "spread": [5.2, 4.0, 3.3]}}}, "fastest_reaction_by_r²SCAN+rVV10_at_400_C": {"equation": "MoO₂Cl₂ → MoO₂Cl* + Cl*", "doubts": ["Some of these results are doubtful; see the notes after them."], "sort": "scission of its Mo–Cl bond", "bader_charge_of_the_gas's_atoms_at_its_end_e": -1.26, "reaction_energy_eV": {"r²SCAN+rVV10": -3.24, "rev-vdW-DF2": -2.68, "optB88-vdW": -2.69, "spread": "0.56 eV (17%)"}, "vibrations": "calculated", "notes_on_the_results": {"doubts": ["No barrier was found on the path to its product, so its rate is an upper limit.", "Its reaction energy is that of a lower form of the product, to which no way was calculated."]}}, "log10_rate_of_the_fastest_reaction_per_site_per_second": {"r²SCAN+rVV10": [4.2, 4.2, 4.1], "rev-vdW-DF2": [4.2, 4.2, 2.6], "optB88-vdW": [4.2, 4.2, 2.6], "spread": [0.0, 0.0, 1.5]}, "other_reactions": [{"equation": "MoO₂Cl₂ → MoOCl₂* + O*", "doubts": ["Some of these results are doubtful; see the notes after them."], "r²SCAN+rVV10": {"reaction_energy_eV": -2.31}, "notes_on_the_results": {"doubts": ["At 400 °C its product mostly falls back.", "Its reaction energy is that of a lower form of the product, to which no way was calculated."]}}]}, "HfO₂": {"cell": "1.19 nm², 105 atoms before the gas, 1×1 k-points and 540 eV", "doubts": ["Some of these results are doubtful; see the notes after them."], "whole_molecule": {"held_by": "2 bonds between its Mo and the face's O, 1 bond between its O and the face's Hf, 1 hydrogen bond between its Cl and the face's H and 1 hydrogen bond between its O and the face's H", "shortest_distances_Å": {"its Mo to the face's O": 2.07, "its O to the face's Hf": 2.21, "its Cl to the face's H": 2.14}, "its_most_stretched_bond": "Mo–Cl, by 9%", "bader_charge_of_the_bound_molecule_e": -0.22, "binding_energy_eV": {"r²SCAN+rVV10": -1.92, "rev-vdW-DF2": -1.5, "optB88-vdW": -1.7, "HSE06-D3(BJ)": -1.88, "ωB97M-V": -1.86, "spread": "0.42 eV (22%)"}, "vibrations": "calculated", "desorption": {"log10_prefactor_per_second_at_400_C": 18.1, "log10_rate_constant_per_second": {"r²SCAN+rVV10": [0.8, 4.7, 7.1], "rev-vdW-DF2": [4.8, 7.8, 9.7], "optB88-vdW": [3.0, 6.4, 8.5], "HSE06-D3(BJ)": [1.3, 5.0, 7.4], "ωB97M-V": [1.4, 5.1, 7.5], "spread": [4.0, 3.1, 2.6]}}}, "fastest_reaction_by_r²SCAN+rVV10_at_400_C": {"equation": "O–H* + MoO₂Cl₂ → O–MoO₂Cl* + HCl", "doubts": ["Some of these results are doubtful; see the notes after them."], "sort": "exchange of its Cl with the face's O–H", "lengths_at_its_top_Å": {"O–H, parting": 1.37, "H–Cl, forming": 1.44, "Mo–O, forming": 1.89}, "barrier_eV": {"r²SCAN+rVV10": 0.59, "rev-vdW-DF2": 0.48, "optB88-vdW": 0.54, "HSE06-D3(BJ)": 0.46, "ωB97M-V": 0.71, "spread": "0.25 eV (42%)"}, "reaction_energy_with_the_by_product_in_the_gas_eV": {"r²SCAN+rVV10": -1.02, "rev-vdW-DF2": -0.77, "optB88-vdW": -0.89, "HSE06-D3(BJ)": -1.1, "ωB97M-V": -1.01, "spread": "0.33 eV (32%)"}, "the_same_with_the_product_settled_to_a_lower_form_which_the_rates_do_not_use_eV": {"r²SCAN+rVV10": -1.22, "rev-vdW-DF2": -0.93, "optB88-vdW": -1.05, "HSE06-D3(BJ)": -1.31, "ωB97M-V": -1.21, "spread": "0.38 eV (31%)"}, "desorption_barrier_of_the_by_product_eV": {"r²SCAN+rVV10": 0.36, "rev-vdW-DF2": 0.33, "optB88-vdW": 0.36, "HSE06-D3(BJ)": 0.38, "ωB97M-V": 0.28, "spread": "0.10 eV (28%)"}, "vibrations": "calculated", "log10_prefactor_per_second_at_400_C": 12.4, "notes_on_the_results": {"doubts": ["An approximate top stands in for its transition state, so its rate is rough.", "Its top is a saddle that a separate search of ours found, and wasn't converged again here."]}}, "log10_rate_of_the_fastest_reaction_per_site_per_second": {"r²SCAN+rVV10": [4.2, 4.2, 4.1], "rev-vdW-DF2": [4.2, 4.2, 4.0], "optB88-vdW": [4.2, 4.2, 4.1], "HSE06-D3(BJ)": [4.2, 4.2, 4.1], "ωB97M-V": [4.2, 4.2, 4.1], "spread": [0.0, 0.0, 0.1]}, "other_reactions": [{"equation": "MoO₂Cl₂ → MoO₂Cl* + Cl*", "doubts": ["Some of these results are doubtful; see the notes after them."], "r²SCAN+rVV10": {"reaction_energy_eV": -1.87}, "notes_on_the_results": {"doubts": ["At 400 °C its product mostly falls back.", "One of its bonds parts where no saddle was located, so its saddle is that of another stage.", "Its saddle is very loose, or another motion's."]}}, {"equation": "O–H* + MoO₂Cl₂ → O–MoOCl₂(OH)*", "doubts": ["Some of these results are doubtful; see the notes after them."], "r²SCAN+rVV10": {"reaction_energy_eV": -1.96}, "notes_on_the_results": {"doubts": ["At 400 °C its product mostly falls back.", "Its reaction energy is that of a lower form of the product, to which no way was calculated."]}}], "notes_on_the_results": {"doubts": ["D3's coefficients for Mo switch near these structures, by a step of about 0.09 eV for each such atom, so HSE06-D3(BJ)'s values are less sure."]}}}, "inhibitor_on_the_clean_surfaces": {"Co(0001)": {"cell": "0.84 nm², 64 atoms before the gas, 3×3 k-points and 510 eV", "whole_molecule": {"held_by": "6 bonds between its C and the face's Co", "shortest_distances_Å": {"its C to the face's Co": 2.03}, "its_most_stretched_bond": "C–C, by 15%", "bader_charge_of_the_bound_molecule_e": -0.76, "binding_energy_eV": {"r²SCAN+rVV10": -3.16, "rev-vdW-DF2": -2.91, "optB88-vdW": -2.82, "spread": "0.34 eV (11%)"}, "vibrations": "calculated", "desorption": {"log10_prefactor_per_second_at_400_C": 18.5, "log10_rate_constant_per_second": {"r²SCAN+rVV10": [-11.2, -4.6, -0.4], "rev-vdW-DF2": [-8.9, -2.7, 1.1], "optB88-vdW": [-8.0, -2.0, 1.7], "spread": [3.2, 2.6, 2.1]}}}, "fastest_reaction_by_r²SCAN+rVV10_at_400_C": {"equation": "hexyne → C₆H₉* + H*, by C–H scission", "doubts": ["Some of these results are doubtful; see the notes after them."], "sort": "scission of one of its C–H bonds", "lengths_at_its_top_Å": {"C–H, parting": 1.59}, "bader_charge_of_the_gas's_atoms_at_its_end_e": -1.15, "barrier_eV": {"r²SCAN+rVV10": 0.64, "rev-vdW-DF2": 0.52, "optB88-vdW": 0.62, "spread": "0.12 eV (19%)"}, "top_eV": {"r²SCAN+rVV10": -2.52, "rev-vdW-DF2": -2.39, "optB88-vdW": -2.2, "spread": "0.32 eV (13%)"}, "reaction_energy_eV": {"r²SCAN+rVV10": -2.97, "rev-vdW-DF2": -2.77, "optB88-vdW": -2.61, "spread": "0.36 eV (12%)"}, "vibrations": "calculated", "log10_prefactor_per_second_at_400_C": 13.5, "notes_on_the_results": {"doubts": ["By r²SCAN+rVV10 at 400 °C its H could return within a second, so its rate holds only if that H is carried off.", "Its reaction energy is that of a lower form of the product, to which no way was calculated."]}}, "log10_rate_of_the_fastest_reaction_per_site_per_second": {"r²SCAN+rVV10": [5.4, 5.4, 5.3], "rev-vdW-DF2": [5.4, 5.4, 5.3], "optB88-vdW": [5.4, 5.4, 5.3], "spread": [0.0, 0.0, 0.0]}}, "HfO₂": {"cell": "1.19 nm², 105 atoms before the gas, 1×1 k-points and 540 eV", "whole_molecule": {"held_by": "no bond or hydrogen bond, going by distances", "shortest_distances_Å": {"its C to the face's Hf": 2.91}, "bader_charge_of_the_bound_molecule_e": 0.02, "binding_energy_eV": {"r²SCAN+rVV10": -0.95, "rev-vdW-DF2": -0.77, "optB88-vdW": -1.01, "HSE06-D3(BJ)": -1.05, "ωB97M-V": -1.04, "spread": "0.28 eV (29%)"}, "vibrations": "calculated", "desorption": {"log10_prefactor_per_second_at_400_C": 16.7, "log10_rate_constant_per_second": {"r²SCAN+rVV10": [8.8, 10.6, 11.7], "rev-vdW-DF2": [10.6, 12.0, 12.8], "optB88-vdW": [8.3, 10.2, 11.3], "HSE06-D3(BJ)": [7.9, 9.9, 11.1], "ωB97M-V": [8.0, 10.0, 11.2], "spread": [2.7, 2.1, 1.7]}}}, "fastest_reaction_by_r²SCAN+rVV10_at_400_C": {"equation": "O–H* + hexyne → O–(hexyne·H)*", "doubts": ["Some of these results are doubtful; see the notes after them."], "sort": "addition of the face's O–H across its C≡C bond", "lengths_at_its_top_Å": {"O–H, parting": 0.99, "O–H, forming": 1.73, "O–C, forming": 2.08}, "bader_charge_of_the_gas's_atoms_at_its_end_e": 0.55, "barrier_eV": {"r²SCAN+rVV10": 1.72, "rev-vdW-DF2": 1.65, "optB88-vdW": 1.7, "HSE06-D3(BJ)": 1.89, "ωB97M-V": 1.97, "spread": "0.32 eV (19%)"}, "top_eV": {"r²SCAN+rVV10": 0.77, "rev-vdW-DF2": 0.88, "optB88-vdW": 0.69, "HSE06-D3(BJ)": 0.84, "ωB97M-V": 0.93, "spread": "0.24 eV (31%)"}, "reaction_energy_eV": {"r²SCAN+rVV10": -1.93, "rev-vdW-DF2": -1.78, "optB88-vdW": -1.92, "HSE06-D3(BJ)": -2.05, "ωB97M-V": -1.83, "spread": "0.27 eV (14%)"}, "vibrations": "calculated", "log10_prefactor_per_second_at_400_C": 10.8, "notes_on_the_results": {"doubts": ["Its top is that of an earlier step, on the one way that DFT traced back from its path's start, and another way might be lower."]}}, "log10_rate_of_the_fastest_reaction_per_site_per_second": {"r²SCAN+rVV10": [-8.9, -7.1, -5.9], "rev-vdW-DF2": [-9.9, -7.9, -6.6], "optB88-vdW": [-8.1, -6.5, -5.4], "HSE06-D3(BJ)": [-9.6, -7.6, -6.4], "ωB97M-V": [-10.4, -8.3, -6.9], "spread": [2.3, 1.8, 1.5]}}}, "inhibitor_layers": {"Co(0001)": {"form": "a layer of C₆H₉ from hexyne, held by C–Co bonds (hexyne → C₆H₉* + ½ H₂)", "molecules_in_the_cell": 5, "molecules_per_nm2": 3.4, "height_Å": 5.0, "bonds_to_the_face": {"C–Co": {"for_each_molecule": 7.0, "mean_Å": 2.06}}, "share_of_the_face_hidden_from_above": 0.96, "widest_opening_from_above_Å": 1.3, "widest_opening_with_one_missing_Å": 3.6, "energy_of_adding_the_first_eV": {"r²SCAN+rVV10": -2.38, "rev-vdW-DF2": -2.32, "optB88-vdW": -2.21, "spread": "0.17 eV (7%)"}}, "HfO₂": {"no_layer": "No layer was built, since by r²SCAN+rVV10 the whole molecule leaves within a second even at 100 °C, and no reaction that was found would leave a lasting product within an hour at 1 kPa and up to 400 °C."}}, "precursor_on_a_full_layer": {"Co(0001)": {"cell": "1.47 nm², with 187 atoms in the slab and its layer, 2×2 k-points and a cutoff of 540 eV", "whole_molecule": {"held_by": "bonding of its Mo to the face's Co, bonding of its O to the face's Co and bonding of its Cl to the face's Co", "shortest_distances_Å": {"its O to the face's Co": 1.97, "its Mo to the face's Co": 2.4}, "height_of_its_Mo_above_the_undisturbed_layer's_highest_heavy_atom_Å": -2.2, "bader_charge_of_the_bound_molecule_e": -1.31, "binding_energy_eV": {"r²SCAN+rVV10": -0.84, "rev-vdW-DF2": -0.38, "optB88-vdW": -0.48, "spread": "0.46 eV (55%)"}, "vibrations": "estimated", "desorption": {"log10_prefactor_per_second_at_400_C": 17.2, "log10_rate_constant_per_second": {"r²SCAN+rVV10": [10.3, 11.9, 12.8], "rev-vdW-DF2": ["at once", "at once", "at once"], "optB88-vdW": ["at once", "at once", "at once"]}}}, "reactions": "No attack on the inhibitor was searched, since none of the usual sorts suits it and this precursor. The products of scission of its Mo–Cl bond didn't keep their bonds as DFT relaxed them. The products of scission of its Mo–O bond didn't keep their bonds as DFT relaxed them."}}, "precursor_on_a_layer_with_one_molecule_missing": {"Co(0001)": {"cell": "1.47 nm², with 172 atoms in the slab and its layer, 2×2 k-points and a cutoff of 540 eV", "not_searched": ["No attack on the inhibitor was searched, since none of the usual sorts suits it and this precursor.", "The products of scission of its Mo–O bond didn't keep their bonds as DFT relaxed them."], "whole_molecule": {"held_by": "bonding of its Mo to the face's Co, bonding of its Cl to the face's Co and bonding of its O to the face's Co", "shortest_distances_Å": {"its Mo to the face's Co": 2.3}, "height_of_its_Mo_above_the_undisturbed_layer's_highest_heavy_atom_Å": -2.1, "bader_charge_of_the_bound_molecule_e": -1.3, "binding_energy_eV": {"r²SCAN+rVV10": -2.71, "rev-vdW-DF2": -2.31, "optB88-vdW": -2.4, "spread": "0.40 eV (15%)"}, "vibrations": "estimated", "desorption": {"log10_prefactor_per_second_at_400_C": 17.2, "log10_rate_constant_per_second": {"r²SCAN+rVV10": [-7.7, -2.1, 1.4], "rev-vdW-DF2": [-3.9, 0.8, 3.8], "optB88-vdW": [-4.7, 0.2, 3.3], "spread": [3.8, 2.9, 2.4]}}}, "fastest_reaction_by_r²SCAN+rVV10_at_400_C": {"equation": "MoO₂Cl₂ → its products* (Mo–Cl parted)", "doubts": ["Some of these results are doubtful; see the notes after them."], "sort": "the reaction of a pose as DFT relaxed it", "reaction_energy_eV": {"r²SCAN+rVV10": -2.77, "rev-vdW-DF2": -2.37, "optB88-vdW": -2.45, "spread": "0.40 eV (14%)"}, "vibrations": "estimated", "notes_on_the_results": {"doubts": ["No barrier was found on the path to its product, so its rate is an upper limit.", "That nothing hinders its way from the gas is the learned potential's finding alone.", "The search met a form of the layer that lies 0.15 eV below the one that it was given, and its energies count from that."]}}, "notes_on_the_results": {"doubts": ["The search met a form of the layer that lies 0.15 eV below the one that it was given, and its energies count from that."]}}}, "comparison": {"about": "These are calculated steps on ideal slabs, and no forecast of whether or where a film grows, even where the methods agree. A rule that we built on such steps called 22 of 50 published cases of selective deposition rightly (44%), where always saying “no selectivity” gets 25. What follows comes from the same states as the rates above. The precursor's uptake is how often an empty site gains it for at least a second. Where the bound molecule stays that long, every collision is assumed to count, less any that a calculated saddle before that state turns back. Otherwise it's the collisions times the chance of its likeliest reaction that leaves its central atom there. It has a range where a product can fall back or carry that atom off, or where the whole molecule, if it ignored its neighbours, would fill most sites but leaves within a second, as the further step that uses that state up takes a second or no time. Where r²SCAN+rVV10 has a by-product leave within that second, its calculated exit is the further step, and gives no range. By our own criterion the inhibitor stays where a lone molecule takes the layer's form within 100 s at 100 Pa, and then can't return to the gas within a second. A form that loses an H to a metal, or an acidic one to a bare metallic nitride's N or a metal's adsorbed O (whose hop to the metal is assumed), stays instead unless it's over 0.2 eV uphill in free energy, with that H adsorbed or gone as H₂ at 0.1 Pa, and always where we lack the H's energy. The layer is then taken to be complete, unless heat removes one of its molecules, or takes one over the top of a scission on a metal (other than a β hydrogen's), within a second, which may only thin it, and the precursor then has no rate. Nor has it where a form that wouldn't last crosses such a top, or loses one of two fragments other than H, sooner than it returns to the gas. Otherwise, where no form stays the surface is taken to be clean, though a few molecules may still break there, and where only another form does, whose layer wasn't calculated, the precursor has no rate. A layer is full by our own cut-off on what a further molecule gains, and a missing molecule's site is as it was before the inhibitor came. Further bonds, cross-links and reactions of a molecule's leftover ligands are left out, and only a few sorts of loss were searched. A form that has given off a by-product is assumed not to return, though on a hydroxylated oxide it might, by taking a neighbouring OH's proton.", "the_inhibitor's_fate": {"Co(0001)": {"note": "These leave out its decomposition, which has no calculated rate.", "r²SCAN+rVV10": ["stays unless it decomposes", "stays unless it decomposes", "stays but may not fill its layer"], "rev-vdW-DF2": ["stays unless it decomposes", "stays but may not fill its layer", "stays but may not fill its layer"], "optB88-vdW": ["stays unless it decomposes", "stays but may not fill its layer", "stays but may not fill its layer"]}, "HfO₂": {"r²SCAN+rVV10": ["reacts too slowly to stay", "reacts too slowly to stay", "reacts too slowly to stay"], "rev-vdW-DF2": ["reacts too slowly to stay", "reacts too slowly to stay", "reacts too slowly to stay"], "optB88-vdW": ["reacts too slowly to stay", "reacts too slowly to stay", "reacts too slowly to stay"], "HSE06-D3(BJ)": ["reacts too slowly to stay", "reacts too slowly to stay", "reacts too slowly to stay"], "ωB97M-V": ["reacts too slowly to stay", "reacts too slowly to stay", "reacts too slowly to stay"]}}, "log10_of_the_precursor's_uptake_on_Co(0001)_over_that_on_HfO₂": {"without the inhibitor": {"r²SCAN+rVV10": [0.0, 0.0, 0.0], "rev-vdW-DF2": [0.0, 0.0, "-1.4 to 0.1"], "optB88-vdW": [0.0, 0.0, "-1.5 to 0.0"], "spread": [0.0, 0.0, 1.5]}}, "at_400_C": {"the inhibitor": "By r²SCAN+rVV10, on Co(0001) the inhibitor stays unless it decomposes, and on HfO₂ it reacts too slowly to stay. On Co(0001) no rate is given for the layer's loss by heat or H₂.", "without the inhibitor": "By r²SCAN+rVV10, on Co(0001) the precursor binds by 2.8 eV and stays, and is assumed to be taken up at every collision, which is an upper limit, as any barrier on its way in is left out. On HfO₂ the precursor is taken up by reacting (O–H* + MoO₂Cl₂ → O–MoO₂Cl* + HCl), at very roughly 10^4 s⁻¹. On HfO₂ the top is approximate, so the rate is rough. Its calculated uptake is within tenfold on the two by all 3 methods. It's over 1 s⁻¹ on both by all 3 methods."}}}